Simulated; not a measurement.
{"formula": "DyAsSe", "space_group": "Pnma", "property": "Bader charges", "method": {"name": "r²SCAN, with Bader's analysis of the density", "program": "our DFT code", "known_error": "In our tests on ten compounds of lanthanides with 4f in the core, our DFT code's charge on the lanthanide was 0.03 to 0.08 e higher than VASP's, and no other element's differed by more."}, "notes": ["A Bader charge is not an oxidation state: in a salt it's usually smaller, and in an alloy it also counts how the atoms share the space.", "Our own script averages the atoms' charges, and gives any maximum of the density on a bond between two like atoms of a non-metal or metalloid to those atoms.", "Electrons between the atoms, as in an electride, count as an atom's unless the density has a maximum there.", "The remaining notes are on the crystal's structure and ground state.", "Dy is calculated as trivalent, with its 4f electrons held in the core, so their moment and levels are left out. Its PAW file is pslibrary's, regenerated with an added f projector that was set by agreement with VASP."], "caution": "The crystal's structure or ground state is in some doubt; see the notes after the results.", "values": {"mean_charges_e": {"Dy": 1.81, "As": -0.56, "Se": -1.24}, "mean_basin_volumes_Å3": {"Dy": 15.8, "As": 23.2, "Se": 27.7}}, "structure": {"cell": {"a": 17.468, "b": 3.886, "c": 3.929}, "sites": [["Dy", "4c", 0.1397, 0.25, 0.234], ["As", "4c", 0.0018, 0.25, 0.7123], ["Se", "4c", 0.3125, 0.25, 0.2364]], "relaxed_in": "r²SCAN", "starting_structure": "a calculated one from the Materials Project"}, "ground_state": {"method": "r²SCAN", "program": "our DFT code", "energy_above_hull_meV_per_atom": 0, "magnetic_order_without_4f_moments": "none"}, "notes_on_the_results": {"notes": ["The remaining notes are on the crystal's structure and ground state.", "The ground state's bands, in r²SCAN, touch or overlap only slightly, and that functional can close a real gap."]}, "run_times": {"this_property": ["Our DFT code, r²SCAN single point with Bader charges (12 atoms, 160 k-points): 28 s on 4 vCPUs (AMD EPYC)."]}}